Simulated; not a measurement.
{"formula": "Cu2InGaTe4", "space_group": "I-42m", "property": "surface energy and band edges", "of": {"face": "(1 1 0)", "terminations": ["half a plane of Te, with 2 Cu at 0.11 Å beneath it as cut", "half a plane of Te, with InGaTe2 at 2.05 Å beneath it as cut"]}, "method": {"name": "r²SCAN+rVV10 on a slab, with HSE06 for the band edges that are marked so", "program": "dft", "known_error": "We haven't tested such a face's values against measurement."}, "notes": ["The surface stress is rough: in our test on one face of a metal, it went from 0.8 to 1.9 N/m with the mesh and the thickness.", "The cut leaves half of one plane on each side, and a face that ends in a whole plane can have very different values.", "The cut breaks 5.7 Cu–Te (2.56 Å), 2.9 In–Te (2.81 Å) and 1.0 Ga–Te (2.64 Å) bonds per nm², for the two new faces together.", "The slab's two sides differ, so its energy and stress are their means, and any pair of numbers is in the order of the terminations.", "The slab is bare and stoichiometric. A learned potential (PET-OMat) chose its cut and starting positions, from which r²SCAN+rVV10 relaxed it, with its middle held. A reconstruction may have been missed.", "The remaining notes are on the crystal's structure and ground state.", "The ground state's two gaps alone don't show whether spin–orbit coupling has inverted the bands.", "r²SCAN+rVV10 puts Cu's and Ag's filled d levels too high, so such a compound's gap is typically 0.6 to 1.1 eV too narrow, and can close.", "With spin–orbit coupling a gap in r²SCAN+rVV10 is usually too narrow, unless the bands are inverted, so it needn't be nearer the real one than the gap without."], "caution": "Some of these results are doubtful; see the notes after them.", "structure": {"cell": {"a": 6.108, "c": 12.145}, "sites": [["Cu", "4d", 0, 0.5, 0.25], ["In", "2a", 0, 0, 0], ["Ga", "2b", 0, 0, 0.5], ["Te", "8i", 0.2376, 0.2376, 0.3631]], "relaxed_in": "r²SCAN+rVV10", "starting_structure": "a calculated one from the Alexandria database", "slab": {"atoms": 80, "thickness_A": 21.6, "surface_cell": {"a": 7.45, "b": 14.31, "gamma": 100.3}}}, "values": {"mean_surface_energy_J_per_m2": 0.69, "ionisation_energy_eV": null, "electron_affinity_eV": null, "mean_tensile_surface_stress_averaged_over_directions_N_per_m": 0.6, "outer_atoms_move_out_from_slab_middle_A": [{"Te": 0.04}, {"Te": -0.22}]}, "ground_state": {"method": "r²SCAN+rVV10", "program": "dft", "energy_above_hull_meV_per_atom": 4, "magnetic_order": "none"}, "notes_on_the_results": {"notes": ["Once relaxed, the slab seems to have an electric field inside, which tilts its levels from one face to the other. So its levels are unreliable, and aren't given as values.", "Relaxing forms new Cu–In bonds of 2.69 Å.", "It moves Cu atoms by up to 1.2 Å, so the values are of a face that has rearranged, and may no longer end as it was cut.", "The slab has no gap, because its faces have states of their own or charge passes between them. Moments or a larger reconstruction could open a gap and lower the energy.", "The values leave out spin–orbit coupling, which takes the crystal's gap from 0.29 to 0.12 eV, and can move both band edges. If it inverts the bands, the real face may have states that cross the gap.", "Another cut of this face, which the learned potential puts about as low or lower, wasn't calculated to the end or failed a check."]}, "run_times": {"this_property": ["The learned potential PET-OMat, first guess at the structure, which DFT may not use (8 atoms): 10 s on 4 vCPUs (AMD EPYC).", "The learned potential PET-OMat, screening and relaxations of candidate slabs, 3 runs (at most 128 atoms): from 52 s (1 face) to 5.2 min (13 faces) on 16 vCPUs (AMD EPYC), summing to 7.1 min.", "r²SCAN+rVV10 relaxation in a fixed cell, 11 runs (cell with vacuum): from 25 s (24 atoms, 12 k-points, 6 steps) to 11 min (80 atoms, 15 k-points, 10 steps) on 16 vCPUs, summing to 41 min.", "r²SCAN+rVV10 single point, 22 runs: from 21 s (24 atoms, 12 k-points, cell with vacuum) to 15 min (80 atoms, 32 k-points, cell with vacuum) on 16 vCPUs, summing to 74 min.", "r²SCAN+rVV10 single point, 4 runs: from 19 s (8 atoms, 128 k-points) to 44 s (24 atoms, 9 k-points, cell with vacuum) on 4 vCPUs (Intel Xeon), summing to 2.2 min.", "r²SCAN+rVV10 single point with band energies (32 atoms, 25 k-points, bands at 16 k-points, cell with vacuum): 87 s on 16 vCPUs (Intel Xeon).", "r²SCAN+rVV10 single point with band energies (8 atoms, 75 k-points, bands at 1 k-point): 14 s on 4 vCPUs (Intel Xeon).", "HSE06 single point with band energies, 2 runs (8 atoms, 75 k-points): 39 s (bands at 2 k-points) and 45 s (bands at 3 k-points) on 16 vCPUs (AMD EPYC).", "HSE06 single point (8 atoms, 75 k-points): 42 s on 16 vCPUs (AMD EPYC).", "HSE06 single point, 4 runs (cell with vacuum): from 40 s (24 atoms, 9 k-points) to 27 min (48 atoms, 6 k-points) on 16 vCPUs, summing to 41 min.", "Together these used 45 vCPU-hours.", "These runs were for 5 cuts of its faces together."]}}